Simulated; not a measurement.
{"formula": "LaVO4", "space_group": "P2_1/c", "property": "point defect", "of": {"defect": "Zr on La's site"}, "method": {"name": "r²SCAN supercell at one k-point, searched from several starting structures in PBEsol, relaxed in VASP, given its energies by single points in our DFT code, corrected for its size, and set against HSE06's band edges", "program": "VASP 6.6.1 for the supercells' structures, with our DFT code for their energies, our DFT code for the band edges and the permittivity, and pydefect 0.10.1 for the correction", "known_error": "Twenty donors' levels were 0.15 eV from measured ones on average, but the seven deeper than 0.1 eV were 0.4 off and the worst 1.4; formation energies were 0.5 eV off for Schottky and Frenkel pairs, nearly all in halides, and a like calculation of neutral oxygen vacancies was 0.8 eV off. All those tests but the oxygen vacancies' had VASP's energies for the supercells, and not our DFT code's. The cells weren't relaxed again in our DFT code, which would usually change the energies only slightly. A capture's relaxation and emission peak are more sensitive to that."}, "notes": ["Charges from +2 to −1 were calculated, in a supercell of 72 atoms whose images lie 9.9 Å apart. There, at one mean-value k-point, away from Γ, VASP relaxed 15 defect structures with PBEsol, and then, with r²SCAN, the best at each charge that the defect held. A relaxation stops, often at its first step in the second functional, once it is predicted to gain under 4 meV more in the first or 8 meV in the second, and that gain is counted. One that runs out of steps may have up to 50 meV left. The size correction (after Kumagai and Oba) uses a static permittivity of 13.4 to 18.7 by axis.", "Where Zr has a partly filled d or f shell, its levels are less sure, since r²SCAN misplaces such a shell.", "Each charge's spin was chosen at a k-point that splits degenerate levels, and in PBEsol unless another came close there, so a higher one may be the true one. Only the nearest neighbours are listed, so longer bonds may be left out. In such a compound of V, HSE06's gap may be too wide as well as too narrow, and the levels' depths err with it. The edges' error also passes into the formation energies of charged states, and of those with a shallow or localised carrier.", "The remaining notes are on the crystal's structure and ground state.", "A real form can lie above another if it is made at high pressure or temperature. DFT can also misrank two forms, as r²SCAN puts rutile above anatase, and hcp Co above bcc.", "In our tests on thirteen oxides of pentavalent V, the gap in r²SCAN was from 13% narrower than the measured one to 30% wider, and more often wider."], "caution": "Some of these results are doubtful; see the notes after them.", "values": {"host_band_gap_eV": 5.15, "stable_charges": [1, 0], "further_charges_may_be_stable": true, "transition_levels": [{"charges": "+1/0", "above_valence_band_eV": 4.03, "below_conduction_band_eV": 1.12}], "formation_energy_with_fermi_level_at_valence_band_top_eV": {"+1": -1.96, "0": 2.07}, "formation_energy_with_fermi_level_in_mid_gap_eV": 0.62, "growth_for_these_energies": {"favours_the_defect": "most", "chemical_potentials_from_elements_at_0_K_eV": {"Zr": -7.33, "La": -7.89}, "in_equilibrium_with": ["solid V₉O₁₇", "solid V₆O₁₃ from the Materials Project", "solid ZrO₂ from the Materials Project"]}, "unpaired_electrons": {"+1": 0, "0": 1}, "capture_of_a_carrier": {"charge_before": 0, "captures": "hole", "zero_phonon_line_eV": 4.03, "relaxation_energy_eV": 1.08, "mean_phonon_energy_meV": 76, "huang_rhys_factor": null, "classical_barrier_to_nonradiative_capture_eV": null, "emission_peak_if_radiative_eV": 2.95, "emission_width_at_300_K_eV": 0.71}}, "structure": {"cell": {"a": 6.724, "b": 7.29, "c": 8.4, "beta": 125.73}, "sites": [["La", "4e", 0.1756, 0.1564, 0.2781], ["V", "4e", 0.3138, 0.6649, 0.1988], ["O", "4e", 0.1116, 0.6562, 0.6141], ["O", "4e", 0.1814, 0.0016, 0.7541], ["O", "4e", 0.3424, 0.6054, 0.0181], ["O", "4e", 0.391, 0.2202, 0.1183]], "relaxed_in": "r²SCAN", "starting_structure": "a measured one from the Crystallography Open Database"}, "ground_state": {"method": "r²SCAN", "program": "our DFT code", "energy_above_hull_meV_per_atom": 10, "magnetic_order": "none"}, "notes_on_the_results": {"notes": ["Aligned by the mean electrostatic potential, HSE06's valence-band top lies 0.67 eV below r²SCAN's, and its conduction-band bottom 0.58 eV above r²SCAN's, whose gap is 3.90 eV with the supercell's settings. Unless it is said below, a deep level stays put while those edges move, so its depth changes by that edge's shift.", "The formation energies and levels are from single points in our DFT code with r²SCAN, at the same k-point, on the structures that VASP relaxed: the perfect cell's and the defect's at charges of +2, +1, 0 and −1. The elements' energies are our DFT code's too, as the chemical potentials are. The structures, the spins, the orbitals that decide which states count and the relaxation that follows a capture are VASP's. So are r²SCAN's own gap and band edges above, and the energy by which the perfect crystal traps a carrier, which therefore compares only roughly with the energies here.", "It isn't clear whether one of its orbitals shifts with a band edge from r²SCAN to HSE06, which leaves its level (+2/+1) unsettled.", "At a charge of +1, it has 8 O at 2.10 to 2.68 Å, where La had 9 O at 2.50 to 2.91 Å (of which 1 O is now 3.58 Å away), and lies 0.3 Å off the site. At a charge of 0, with one unpaired electron and 84% of the atoms' spin on one V, it has 7 O at 2.10 to 2.32 Å, where La had 9 O at 2.50 to 2.91 Å (of which 2 O are now 2.89 to 3.62 Å away), and lies 0.4 Å off the site. At a charge of +2, with one unpaired electron and 55% of the atoms' spin on two O, it has 8 O at 2.10 to 2.42 Å, where La had 9 O at 2.50 to 2.91 Å (of which 1 O is now 3.65 Å away), and lies 0.3 Å off the site. At a charge of −1, with two unpaired electrons and 88% of the atoms' spin on two V, it has 7 O at 2.08 to 2.60 Å, where La had 9 O at 2.50 to 2.91 Å (of which 3 O are now 2.97 to 3.83 Å away), and lies 0.7 Å off the site.", "At a charge of 0 the defect can capture a hole from the valence-band top, which frees 4.03 eV. The atoms then move, by 2.7 amu^½ Å in mass-weighted distance, and give 1.08 eV to phonons, so the emission peaks at 2.95 eV. Of that relaxation, 0.28 eV is the correction for the cell's size, mostly for the ions' polarisation beyond it. The motion and its forces are only those within the cell. By the forces that set off that motion, the phonons' mean energy is 76 meV. That makes the band 0.67 eV wide at half its height in the cold, and 0.71 eV at 300 K. The classical barrier to capture and the Huang–Rhys factor are too sensitive to the small forces that were left on the initial structure to be given. Any error in HSE06's gap passes into these energies. Stiff modes rule the phonons' mean energy, so a Huang–Rhys factor made from it would be a lower bound. This isn't the light of a transition within Zr's own d or f shells, which wasn't calculated. The hole is taken from its band's edge, though by this method it first traps itself in this crystal, by 0.49 eV, which would lower the zero-phonon line by as much. In our tests in GaN, this method's emission peaks were 0.15 to 0.9 eV too low.", "At a charge of +2 the last hole lies on the host, is repelled by the defect, and is bound by less than the valence-band top moves from r²SCAN to HSE06, so that charge isn't counted. At a charge of −1, but for the move of the conduction-band bottom to HSE06's, electrons are bound hardly more deeply than in the perfect crystal, if at all, and may lie on the host. So that charge isn't counted. Whether a charge more positive than +1 is stable isn't known, since that turns on an energy that this method can't give. Whether a charge more negative than 0 is stable isn't known, since that turns on an energy that this method can't give.", "These numbers aren't settled, and are only for information. With the Fermi level at the valence-band top, the formation energy came out at −2.56 eV at a charge of +2 and 6.94 eV at −1. Counted from the valence-band top, the runs put the level (+2/+1) at 0.60 eV and the level (0/−1) at 4.87 eV.", "O₂ is taken as no richer than at 1000 K and 1 bar, and all else is at 0 K. With the Fermi level less than 1.96 eV above the valence-band top its energy is below zero, so it would form until it had pushed the Fermi level back.", "The remaining notes are on the crystal's structure and ground state.", "The crystal lies 10 meV per atom above another structure of this formula, one from the Materials Project in space group I4_1/amd."]}, "run_times": {"this_property": ["Our DFT code, r²SCAN single point, 6 runs: from 26 s (24 atoms, 36 k-points) to 3.1 min (72 atoms, 1 k-point, spin-polarised) on 4 vCPUs (Intel Xeon), summing to 10 min.", "Our DFT code, HSE06 single point with band energies (24 atoms, 20 k-points, bands at 3 k-points): 2.5 min on 16 vCPUs (AMD EPYC).", "Our DFT code, r²SCAN single point with band energies (24 atoms, 60 k-points, bands at 4 k-points): 11 s on 16 vCPUs (AMD EPYC).", "Our DFT code, r²SCAN DFPT Γ-point phonons, permittivity and Born charges with their ground state (24 atoms, 36 k-points, further k-points of its own for the field's response): 1.7 min on 16 vCPUs (AMD EPYC).", "pydefect, finite-size charge corrections, 17 runs: 2 to 4 s each on 4 vCPUs, summing to 44 s.", "Its runs, timed or not, include those on the perfect crystal, and any on an element, but not those behind its hull of competing phases."]}}